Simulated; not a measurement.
{"formula": "KNiRhF5", "space_group": "Imma", "property": "a calculation that gave no result", "of": {"calculation": "the spins' linear response", "settings": {"transition": "Curie", "functional": "r2SCAN"}}, "method": {"name": "the spins' linear response, for the crystal as relaxed in r²SCAN+U (U = 2.4 eV on Ni)", "program": "dft"}, "notes": ["The remaining notes are on the crystal's structure and ground state.", "r²SCAN+U can choose the wrong magnetic order, or give one to a crystal that really has none."], "caution": "The crystal's structure or ground state is in some doubt; see the notes after the results.", "structure": {"cell": {"a": 5.504, "b": 7.465, "c": 10.825}, "sites": [["K", "4e", 0, 0.25, 0.5865], ["Ni", "4a", 0, 0, 0], ["Rh", "4c", 0.25, 0.25, 0.25], ["F", "4e", 0, 0.25, 0.9343], ["F", "16j", 0.2416, 0.0616, 0.3794]], "relaxed_in": "r²SCAN+U (U = 2.4 eV on Ni)", "starting_structure": "a calculated one, made by putting other elements into a structure from the Materials Project or the Crystallography Open Database and relaxing it with the learned potential PET-OMat"}, "ground_state": {"method": "r²SCAN+U", "program": "dft", "energy_above_hull_meV_per_atom": 54, "magnetic_order": "ferrimagnetic", "kind_of_order_is_decided_in_this_method": false}, "notes_on_the_results": {"notes": ["The calculation in r²SCAN gave no ordering temperature. The response leaves out the U with which the crystal was relaxed. On the response's finer mesh some of its spins lose over half of their moment, which makes it another magnetic state, so there are no values.", "The remaining notes are on the crystal's structure and ground state.", "The magnetic order is undecided, since the lowest states are too close to rank with confidence.", "The crystal comes out as a metal with its U, which suits insulators: a U favours moments, and an order of charges or orbitals that would open a gap can be missed."]}, "run_times": {"this_calculation": ["r²SCAN single point (16 atoms, 72 k-points, spin-polarised, light settings): 40 s on 4 vCPUs (Intel Xeon).", "r²SCAN single point with exchange couplings (16 atoms, 480 k-points, spin-polarised): 2.2 h on 16 vCPUs (Intel Xeon).", "Together these used 35 vCPU-hours."]}}